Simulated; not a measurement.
{"material": "amorphous Si₃N₄", "defect": "Cl in place of N", "method": "These results are calculated by density functional theory, in the hybrid HSE06 unless a key names another functional. The film is modelled by 6 periodic cells, with no surface, which were chosen from 32 for a low energy, a wide gap and few dangling bonds. First learned NEP potentials quenched them from the melt at about 20 K/ps and a chosen density, with springs against gas molecules, and the learned PET-MAD-S 1.6 annealed those. r²SCAN then aged each by keeping whichever of over 100 local disturbances lowered it, and r²SCAN+rVV10 relaxed it to zero stress. Plain r²SCAN then relaxed its atoms once more. Each site is a random N atom of a cell. The film only relaxes about the defect, and isn't melted or annealed with it, so an impurity that was there during growth may be bonded otherwise. Our plane-wave PAW DFT code relaxed each charge at fixed volume and spin, first in r²SCAN (500 eV) from distorted starts and from the neighbouring charges' structures, and then in HSE06 (450 eV) from the best of those, at Γ. Spin–orbit coupling and zero-point motion are left out. Charged cells have Kumagai and Oba's correction, and vertical levels that of Gake et al., both in our own code, with the film's dielectric constants from perturbation theory in r²SCAN, at Γ in one to three of its cells.", "known_error": "In our tests, mostly on vacancies, H and main-group guests in oxides and nitrides, a site's thermodynamic level in HSE06 moved by 0.05 eV in VASP at the same structures (root mean square), by 0.2 in a cell four times as large, and by 0.2 with 60% more starts, which moved a mean of six sites by 0.1. Most hardly moved, and a few by 1 eV or more. Those starts moved HSE06's vertical levels by 0.4 eV, and formation energies in both HSE06 and r²SCAN by 0.2, apart from two sites in Si₃N₄. Where we compared them, HSE06's gaps of such cells lay from about 1.5 eV under measured ones (SiO₂ and AlN) to about 1 over (Nb₂O₅), so whether a level near an edge is in a real film's gap isn't settled.", "check_against_measurements": "We found no measured level of an identified defect in an amorphous nitride. In HSE06, eleven vertical levels in amorphous oxides were 0.9 eV from measured absorption, photoemission and detrapping energies (root mean square), which misses our bar of 0.6, though an absorption also has the attraction that these leave out. The error in a change was 1.2 eV, against 2.1 for predicting none. HSE06's thermodynamic levels in two silicate glasses failed against redox potentials in melts: under 80% of pairs were in order, and changes were worse than predicting none. A melt compensates each charge and these cells don't, and the errors follow the defect's charge, by about 1 eV for each unit.", "warnings": ["Some of these results are doubtful; see the notes after them."], "definitions": "A level is the Fermi level at which two relaxed charges are equal in energy, whatever barrier lies between them. A vertical level keeps the atoms of its first charge, and has no attraction between electron and hole. Each method's edges are its own highest filled and lowest empty levels of the same cell with nothing added. They can be tail states, and they and the film's own traps can lie on the miscoordinated atoms that a fast quench leaves. U is the level at which a charge gains an electron less that at which it loses one. It is given only at sites where every carrier is on or beside the defect, so its mean needn't be the difference of the mean levels. A carrier counts as spread if under about half of it lies in a sphere of 15 atoms' volume. So small a cell can't hold a shallow, hydrogen-like state. A state with no unpaired electron is spin-restricted. Each method has its own state of each charge, which is the lowest that it found, except that one with a spread carrier has to be 0.7 eV lower to count, and one with a carrier trapped elsewhere 0.5 eV. Charges that weren't tried can be lower, as the film itself can trap further carriers. A bond is any contact within 0.45 Å of the covalent radii's sum that no third atom bridges at over 80°. Formation energies have the Fermi level at the method's own valence edge, and exchange atoms with Cl₂ molecules and N₂ molecules. They leave out what the glass itself gained, where undoing the defect shows a gain. An atom's spin or share is that in its Voronoi cell.", "charges_tried": ["+2", "+1", "0", "−1"], "site": "6 of 6", "place_angstrom": [2.85, 3.93, 5.92], "bonds_of_the_N_that_was_there_in_r2scan": "Si at 1.69, Si at 1.71, Si at 1.73 Å", "the_host_cells_atoms_by_number_of_bonds_in_r2scan": {"N": {"2": 1, "3": 60, "4": 3}, "Si": {"4": 46, "5": 2}}, "structure_before_relaxing_made_from_the_r2scan_host": {"lattice_angstrom": [[10.866, -0.088, 0.295], [-0.088, 10.494, 0.04], [0.295, 0.04, 10.724]], "positions_angstrom": {"N1": [0.56, 8.47, 8.02], "N2": [6.77, 1.31, 4.65], "N3": [5.46, 4.02, 6.15], "N4": [11.08, 0.32, 6.67], "N5": [6.6, 5.44, 7.87], "N6": [0.58, 2.93, 6.94], "N7": [1.44, 10.17, 0.39], "N8": [7.88, 6.0, 10.3], "N9": [8.5, 2.17, 2.71], "N10": [9.16, 0.1, 4.57], "N11": [7.4, 5.54, 5.11], "N12": [8.8, 4.0, 6.97], "N13": [10.14, 1.67, 0.5], "N14": [2.56, 9.46, 6.2], "N15": [0.53, 8.18, 5.36], "N16": [10.78, 8.97, 2.85], "N17": [7.27, 5.29, 2.46], "N18": [3.77, 9.6, 8.88], "N19": [6.74, 8.08, 8.52], "N20": [9.9, 2.83, 4.82], "N21": [2.49, 5.02, 10.79], "N22": [3.82, 8.86, 0.98], "N23": [2.73, 0.16, 2.77], "N24": [8.17, 10.1, 2.03], "N25": [4.64, 6.51, 2.17], "N26": [5.17, 9.72, 3.69], "N27": [9.37, 2.07, 8.68], "N28": [5.74, 4.02, 1.01], "N29": [5.74, 1.39, 2.04], "N30": [5.2, 10.49, 7.02], "N31": [3.22, 2.82, 1.86], "N32": [2.08, 2.42, 10.16], "N33": [2.97, 1.57, 7.5], "N34": [4.16, 4.04, 8.75], "N35": [0.48, 3.46, 2.01], "N36": [10.99, 0.88, 2.86], "N37": [0.36, 0.39, 8.91], "N38": [8.87, 3.8, 0.54], "N39": [10.94, 6.4, 10.22], "N40": [3.0, 8.14, 3.52], "N41": [2.31, 6.0, 8.01], "N42": [2.71, 6.46, 5.18], "N43": [4.73, 4.79, 3.91], "N44": [5.19, 7.09, 4.96], "N45": [8.89, 6.88, 6.83], "N46": [2.33, 7.55, 10.11], "N47": [9.02, 7.32, 1.6], "N48": [9.65, 6.61, 4.09], "N49": [7.03, 9.1, 5.88], "N50": [7.68, 1.71, 10.8], "N51": [6.64, 2.66, 8.36], "N52": [9.05, 9.47, 7.54], "N53": [0.88, 6.53, 1.98], "N54": [0.31, 5.39, 5.89], "N55": [9.08, 8.6, 9.98], "N56": [6.46, 8.27, 0.68], "N57": [6.57, 10.36, 9.38], "N58": [4.82, 1.87, 10.21], "N59": [4.96, 6.52, 9.99], "N60": [7.26, 7.85, 3.43], "N61": [4.25, 1.96, 4.33], "N62": [1.7, 2.18, 4.42], "N63": [8.2, 1.24, 6.52], "Si64": [0.89, 9.34, 6.56], "Si65": [2.95, 9.13, 10.43], "Si66": [10.32, 6.74, 5.67], "Si67": [1.88, 3.47, 0.88], "Si68": [6.73, 0.32, 6.06], "Si69": [2.07, 5.41, 6.33], "Si70": [3.76, 9.37, 2.68], "Si71": [5.75, 5.49, 5.22], "Si72": [10.85, 1.45, 8.01], "Si73": [4.27, 3.53, 5.05], "Si74": [6.41, 1.53, 9.67], "Si75": [9.79, 2.87, 1.7], "Si76": [5.62, 3.99, 7.84], "Si77": [1.17, 6.35, 0.41], "Si78": [3.48, 2.45, 9.13], "Si79": [1.11, 10.22, 2.11], "Si80": [9.62, 10.22, 3.07], "Si81": [3.46, 5.54, 9.41], "Si82": [9.39, 6.96, 10.65], "Si83": [1.24, 7.14, 8.8], "Si84": [5.44, 9.52, 8.44], "Si85": [6.53, 6.42, 9.26], "Si86": [8.01, 6.3, 3.68], "Si87": [8.48, 1.75, 4.43], "Si88": [5.54, 5.07, 2.37], "Si89": [2.92, 1.78, 3.28], "Si90": [7.44, 4.7, 0.83], "Si91": [7.69, 8.43, 1.91], "Si92": [6.12, 8.46, 4.52], "Si93": [4.84, 7.47, 0.77], "Si94": [11.19, 2.34, 3.77], "Si95": [7.95, 5.44, 6.74], "Si96": [9.18, 2.37, 10.31], "Si97": [10.43, 7.3, 2.68], "Si98": [4.79, 2.54, 1.08], "Si99": [10.35, 3.78, 6.24], "Si100": [3.87, 6.66, 3.83], "Si101": [8.17, 2.56, 7.61], "Si102": [7.41, 8.99, 9.97], "Si103": [7.93, 8.29, 7.11], "Si104": [7.45, 1.14, 1.7], "Si105": [10.16, 9.35, 8.9], "Si106": [2.25, 8.09, 5.03], "Si107": [3.48, 10.44, 7.3], "Si108": [5.49, 0.96, 3.66], "Si109": [2.04, 2.47, 6.17], "Si110": [0.99, 1.05, 10.33], "Si111": [9.46, 0.06, 6.2], "Cl112": [2.85, 3.93, 5.92]}}, "gap_in_hse06_ev": 3.91, "gap_in_r2scan_ev": 3.02, "levels": [{"charges": "+2/+1", "above_valence_edge_in_hse06_ev": 1.36, "below_conduction_edge_in_hse06_ev": 2.55, "above_valence_edge_in_r2scan_ev": 0.5}, {"charges": "+1/0", "above_valence_edge_in_hse06_ev": 0.58, "below_conduction_edge_in_hse06_ev": 3.33, "above_valence_edge_in_r2scan_ev": 0.04}, {"charges": "0/−1", "above_valence_edge_in_hse06_ev": 2.74, "below_conduction_edge_in_hse06_ev": 1.18, "above_valence_edge_in_r2scan_ev": 2.02, "notes_on_hse06": ["Here a carrier lies mainly on the film's atoms beyond the defect's first neighbours at charge −1, in a trap that the film has anyway or that the defect made."]}, {"charges": "+2/0", "above_valence_edge_in_hse06_ev": 0.97, "below_conduction_edge_in_hse06_ev": 2.94, "above_valence_edge_in_r2scan_ev": 0.27}], "vertical_levels": [{"from_charge": "+1", "to_charge": "0", "above_valence_edge_in_hse06_ev": 1.81, "below_conduction_edge_in_hse06_ev": 2.1}], "u_by_charge_in_hse06_ev": {"+1": -0.78}, "states_in_hse06": [{"charge": "+2", "unpaired_electrons": 0, "lowest_of_the_charges_tried_at_fermi_levels": "below 0.97 eV", "formation_energy_in_hse06_ev": 0.79, "formation_energy_in_r2scan_ev": 2.02, "correction_included_in_hse06_ev": 0.9, "bonds_of_the_added_Cl": "Si at 2.07, Si at 2.15 Å", "other_minima": [{"uncorrected_energy_over_this_in_hse06_ev": 0.24, "unpaired_electrons": 0}], "unpaired_electrons_tried_in_either_method": [0], "starts": {"HSE06": 2, "r²SCAN": 9}, "largest_force_ev_per_angstrom": 0.024, "relaxed_positions_of_atoms_that_moved_over_0.15_angstrom": {"N2": [6.66, 1.47, 4.64], "N3": [5.64, 3.81, 6.17], "N25": [4.58, 6.35, 2.25], "N26": [5.21, 9.55, 3.62], "N43": [5.25, 4.26, 3.83], "N44": [5.17, 6.88, 4.9], "N61": [4.3, 1.67, 4.31], "Si69": [1.87, 5.7, 6.41], "Si71": [5.8, 5.28, 5.13], "Si73": [5.41, 2.86, 4.78], "Si88": [5.65, 4.97, 2.34], "Si108": [5.51, 0.73, 3.53], "Si109": [1.93, 2.21, 6.15], "Cl112": [3.04, 4.04, 5.98]}}, {"charge": "+1", "unpaired_electrons": 1, "carriers": "on or beside the defect", "formation_energy_in_hse06_ev": 2.15, "formation_energy_in_r2scan_ev": 2.52, "correction_included_in_hse06_ev": 0.26, "bonds_of_the_added_Cl": "Si at 2.14 Å", "shortest_new_or_shortened_unbridged_contacts_between_the_films_cations": ["Si69–Si109 at 2.47 Å"], "atoms_with_most_spin": [{"atom": "N53", "spin": 0.6, "from_the_added_atom_angstrom": 2.4, "bonds": "Si at 1.64, Si at 1.67 Å"}, {"atom": "Cl112", "spin": 0.26}], "unpaired_electrons_tried_in_either_method": [1], "starts": {"HSE06": 1, "r²SCAN": 18}, "largest_force_ev_per_angstrom": 0.023, "relaxed_positions_of_atoms_that_moved_over_0.15_angstrom": {"N2": [6.63, 1.51, 4.64], "N3": [5.37, 3.86, 6.16], "N10": [9.01, 0.14, 4.56], "N17": [7.41, 5.28, 2.37], "N26": [5.2, 9.54, 3.62], "N33": [3.04, 1.76, 7.49], "N42": [2.84, 6.5, 5.49], "N43": [5.25, 4.26, 3.79], "N44": [5.19, 6.85, 4.81], "N53": [0.89, 6.76, 1.89], "N61": [4.29, 1.64, 4.3], "N62": [1.84, 2.47, 4.46], "Si69": [2.04, 5.38, 6.48], "Si71": [5.75, 5.28, 5.12], "Si73": [5.33, 2.87, 4.78], "Si88": [5.69, 5.0, 2.33], "Si92": [6.11, 8.29, 4.49], "Si100": [3.7, 6.59, 3.82], "Si106": [2.31, 8.08, 5.21], "Si108": [5.5, 0.72, 3.51], "Si109": [2.18, 2.92, 6.24], "Cl112": [2.18, 5.24, 3.17]}}, {"charge": "0", "unpaired_electrons": 0, "carriers": "on or beside the defect", "lowest_of_the_charges_tried_at_fermi_levels": "above 0.97 eV and below 2.74 eV", "formation_energy_in_hse06_ev": 2.73, "formation_energy_in_r2scan_ev": 2.57, "bonds_of_the_added_Cl": "Si at 2.04 Å", "shortest_new_or_shortened_unbridged_contacts_between_the_films_cations": ["Si69–Si109 at 2.49 Å"], "unpaired_electrons_tried_in_either_method": [0, 2], "starts": {"HSE06": 1, "r²SCAN": 28}, "largest_force_ev_per_angstrom": 0.011, "relaxed_positions_of_atoms_that_moved_over_0.15_angstrom": {"N2": [6.64, 1.46, 4.63], "N3": [5.38, 3.83, 6.15], "N17": [7.43, 5.29, 2.35], "N26": [5.18, 9.51, 3.62], "N28": [5.85, 3.96, 0.93], "N33": [3.05, 1.76, 7.49], "N40": [2.94, 8.08, 3.65], "N42": [2.82, 6.56, 5.56], "N43": [5.39, 4.19, 3.77], "N44": [5.19, 6.8, 4.82], "N61": [4.3, 1.62, 4.29], "N62": [1.82, 2.38, 4.48], "Si69": [2.03, 5.4, 6.48], "Si70": [3.66, 9.25, 2.71], "Si71": [5.78, 5.23, 5.1], "Si73": [5.36, 2.84, 4.77], "Si88": [5.71, 4.99, 2.32], "Si92": [6.09, 8.26, 4.49], "Si100": [3.69, 6.57, 3.87], "Si106": [2.28, 8.1, 5.21], "Si108": [5.5, 0.69, 3.5], "Si109": [2.18, 2.92, 6.23], "Cl112": [2.52, 4.95, 3.43]}}, {"charge": "−1", "unpaired_electrons": 1, "carriers": "some trapped elsewhere in the film", "lowest_of_the_charges_tried_at_fermi_levels": "above 2.74 eV", "formation_energy_in_hse06_ev": 5.47, "formation_energy_in_r2scan_ev": 4.59, "correction_included_in_hse06_ev": 0.12, "bonds_of_the_added_Cl": "Si at 2.04 Å", "shortest_new_or_shortened_unbridged_contacts_between_the_films_cations": ["Si69–Si109 at 2.46 Å"], "atoms_with_most_spin": [{"atom": "Si84", "spin": 0.58, "from_the_added_atom_angstrom": 7.2, "bonds": "N at 1.74, N at 1.77, N at 1.80 Å"}, {"atom": "N19", "spin": 0.12, "from_the_added_atom_angstrom": 7.4, "bonds": "Si at 1.72, Si at 1.73, Si at 1.74 Å"}, {"atom": "N18", "spin": 0.11, "from_the_added_atom_angstrom": 7.2, "bonds": "Si at 1.77, Si at 1.80, Si at 1.80 Å"}], "other_minima": [{"uncorrected_energy_over_this_in_hse06_ev": 0.26, "unpaired_electrons": 1}], "unpaired_electrons_tried_in_either_method": [1], "starts": {"HSE06": 2, "r²SCAN": 26}, "largest_force_ev_per_angstrom": 0.042, "relaxed_positions_of_atoms_that_moved_over_0.15_angstrom": {"N2": [6.63, 1.48, 4.65], "N3": [5.37, 3.84, 6.15], "N10": [8.99, 0.12, 4.59], "N14": [2.48, 9.6, 6.24], "N17": [7.42, 5.28, 2.37], "N18": [3.54, 9.95, 8.94], "N19": [7.0, 7.88, 8.58], "N26": [5.18, 9.53, 3.63], "N28": [5.86, 3.95, 0.95], "N30": [5.06, 10.66, 7.01], "N33": [2.98, 1.86, 7.46], "N36": [10.97, 0.92, 3.01], "N42": [2.81, 6.6, 5.55], "N43": [5.37, 4.21, 3.77], "N44": [5.18, 6.81, 4.81], "N49": [6.87, 9.06, 5.92], "N50": [7.72, 1.57, 10.73], "N53": [0.88, 6.7, 1.92], "N57": [6.45, 10.26, 9.31], "N61": [4.29, 1.65, 4.28], "N62": [1.81, 2.42, 4.47], "Si71": [5.77, 5.24, 5.1], "Si73": [5.35, 2.85, 4.77], "Si84": [5.16, 9.51, 8.4], "Si88": [5.7, 5.0, 2.31], "Si92": [6.09, 8.28, 4.52], "Si100": [3.69, 6.59, 3.86], "Si106": [2.27, 8.14, 5.2], "Si107": [3.34, 10.67, 7.3], "Si108": [5.49, 0.7, 3.52], "Si109": [2.16, 2.97, 6.22], "Cl112": [2.52, 4.98, 3.42]}}], "notes_on_the_results": {"warnings": ["In Si₃N₄, in both HSE06 and r²SCAN, a longer search lowered a few sites of defects in place of N by 2 eV or more, as the network rebonded about them, so these formation energies are the least settled."]}}